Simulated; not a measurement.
{"formula": "Ti2Fe2Co2GaAl", "space_group": "P-4m2", "property": "Bader charges", "method": {"name": "r²SCAN, with Bader's analysis of the density", "program": "our DFT code", "known_error": "In our tests on over 100 crystals, our DFT code's and VASP's mean charges of an element differed by 0.01 e in the median, and by about 0.3 e at most, in perchlorates, where our DFT code's match a calculation with all the electrons."}, "notes": ["A Bader charge is not an oxidation state: in a salt it's usually smaller, and in an alloy it also counts how the atoms share the space.", "Our own script averages the atoms' charges, and gives any maximum of the density on a bond between two like atoms of a non-metal or metalloid to those atoms.", "The remaining notes are on the crystal's structure and ground state.", "r²SCAN puts the magnetic metals Cr, Fe and Co too low in energy beside many of their compounds, so one that has been made can seem unstable, most of all where that element is among its competing phases.", "In an intermetallic compound, boride, carbide or silicide of a transition metal, the gap in r²SCAN can be too wide as well as too narrow."], "values": {"mean_charges_e": {"Ti": 1.36, "Fe": -1.01, "Co": -1.27, "Ga": -0.02, "Al": 1.85}, "mean_basin_volumes_Å3": {"Ti": 8.9, "Fe": 14.6, "Co": 15.2, "Ga": 12.5, "Al": 5.6}}, "structure": {"cell": {"a": 4.072, "c": 5.76}, "sites": [["Ti", "1a", 0, 0, 0], ["Ti", "1c", 0.5, 0.5, 0.5], ["Fe", "2g", 0, 0.5, 0.2512], ["Co", "2g", 0, 0.5, 0.7483], ["Ga", "1b", 0.5, 0.5, 0], ["Al", "1d", 0, 0, 0.5]], "relaxed_in": "r²SCAN", "starting_structure": "a calculated one from the Open Quantum Materials Database"}, "ground_state": {"method": "r²SCAN", "program": "our DFT code", "energy_above_hull_meV_per_atom": 36, "magnetic_order": "none"}, "run_times": {"this_property": ["Our DFT code, r²SCAN single point with Bader charges (8 atoms, 392 k-points): 21 s on 4 vCPUs (AMD EPYC)."]}}